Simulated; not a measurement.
{"formula": "C15H10BrNO2", "space_group": "Cc", "property": "electric field gradients and quadrupole couplings", "method": {"name": "r²SCAN+rVV10", "program": "dft", "known_error": "In our tests on 74 crystals, 83 quadrupole couplings of various elements lay typically 10% from the measured ones, and within 25% four times in five, though small ones can be far off."}, "notes": ["The gradients are for atoms at rest. Vzz is the tensor's principal value of largest size. A coupling is the size of eQVzz/h, for the isotope's tabulated quadrupole moment Q (Stone, IAEA, INDC(NDS)-0833, 2021). A site's number counts its element's sites in the structure's order.", "Our tests had no ²H, and no ¹⁴N in a molecule. Where water or a CH₃, NH₃ or NH₄ group turns, a measured coupling is an average, and can be far smaller.", "The remaining notes are on the crystal's structure and ground state.", "In a crystal of molecules, the gap in r²SCAN+rVV10 was typically 35 to 45% narrower than by G₀W₀ in our tests."], "caution": "Some of these results are doubtful; see the notes after them.", "structure": {"cell": {"a": 24.704, "b": 6.565, "c": 7.62, "beta": 89.57}, "sites": [["C", "4a", 0, 0.088, 0], ["C", "4a", 0.0107, 0.3919, 0.8227], ["C", "4a", 0.0325, 0.2408, 0.9289], ["C", "4a", 0.1101, 0.2205, 0.1295], ["C", "4a", 0.132, 0.2628, 0.8455], ["C", "4a", 0.1785, 0.2529, 0.9371], ["C", "4a", 0.2352, 0.2543, 0.8901], ["C", "4a", 0.2534, 0.3625, 0.7424], ["C", "4a", 0.2727, 0.147, 0.9921], ["C", "4a", 0.3078, 0.3606, 0.6959], ["C", "4a", 0.3271, 0.1464, 0.9444], ["C", "4a", 0.3448, 0.2526, 0.7965], ["C", "4a", 0.423, 0.2676, 0.3506], ["C", "4a", 0.4452, 0.4139, 0.4614], ["C", "4a", 0.456, 0.1153, 0.2814], ["H", "4a", 0.0175, 0.0285, 0.5826], ["H", "4a", 0.0358, 0.5151, 0.7747], ["H", "4a", 0.225, 0.4502, 0.6661], ["H", "4a", 0.2591, 0.0635, 0.1069], ["H", "4a", 0.3211, 0.4458, 0.5815], ["H", "4a", 0.3557, 0.0615, 0.023], ["H", "4a", 0.3873, 0.254, 0.7608], ["H", "4a", 0.3803, 0.2727, 0.3187], ["H", "4a", 0.4199, 0.467, 0.0166], ["H", "4a", 0.4397, 0.0003, 0.1945], ["O", "4a", 0.0864, 0.2032, 0.2686], ["O", "4a", 0.165, 0.227, 0.1133], ["N", "4a", 0.0889, 0.2417, 0.9645], ["Br", "4a", 0.1218, 0.2652, 0.6046]], "relaxed_in": "r²SCAN+rVV10", "starting_structure": "a measured one from the Crystallography Open Database"}, "values": {"sites": {"C1": {"Vzz_1e21_V_per_m2": 2.98, "asymmetry": 0.21}, "C2": {"Vzz_1e21_V_per_m2": 3.0, "asymmetry": 0.23}, "C3": {"Vzz_1e21_V_per_m2": -3.11, "asymmetry": 0.55}, "C4": {"Vzz_1e21_V_per_m2": -2.09, "asymmetry": 0.1}, "C5": {"Vzz_1e21_V_per_m2": 2.69, "asymmetry": 0.17}, "C6": {"Vzz_1e21_V_per_m2": 3.73, "asymmetry": 0.43}, "C7": {"Vzz_1e21_V_per_m2": 2.15, "asymmetry": 0.83}, "C8": {"Vzz_1e21_V_per_m2": 2.9, "asymmetry": 0.2}, "C9": {"Vzz_1e21_V_per_m2": 2.86, "asymmetry": 0.18}, "C10": {"Vzz_1e21_V_per_m2": 3.08, "asymmetry": 0.11}, "C11": {"Vzz_1e21_V_per_m2": 3.01, "asymmetry": 0.12}, "C12": {"Vzz_1e21_V_per_m2": 2.95, "asymmetry": 0.11}, "C13": {"Vzz_1e21_V_per_m2": 2.92, "asymmetry": 0.14}, "C14": {"Vzz_1e21_V_per_m2": 2.94, "asymmetry": 0.08}, "C15": {"Vzz_1e21_V_per_m2": 2.9, "asymmetry": 0.11}, "H1": {"Vzz_1e21_V_per_m2": 2.87, "asymmetry": 0.07, "isotope": "2H", "quadrupole_coupling_size_MHz": 0.198, "highest_NQR_line_MHz": 0.152}, "H2": {"Vzz_1e21_V_per_m2": 2.8, "asymmetry": 0.07, "isotope": "2H", "quadrupole_coupling_size_MHz": 0.193, "highest_NQR_line_MHz": 0.149}, "H3": {"Vzz_1e21_V_per_m2": 2.9, "asymmetry": 0.07, "isotope": "2H", "quadrupole_coupling_size_MHz": 0.2, "highest_NQR_line_MHz": 0.154}, "H4": {"Vzz_1e21_V_per_m2": 2.85, "asymmetry": 0.07, "isotope": "2H", "quadrupole_coupling_size_MHz": 0.197, "highest_NQR_line_MHz": 0.151}, "H5": {"Vzz_1e21_V_per_m2": 2.86, "asymmetry": 0.06, "isotope": "2H", "quadrupole_coupling_size_MHz": 0.198, "highest_NQR_line_MHz": 0.151}, "H6": {"Vzz_1e21_V_per_m2": 2.89, "asymmetry": 0.05, "isotope": "2H", "quadrupole_coupling_size_MHz": 0.2, "highest_NQR_line_MHz": 0.152}, "H7": {"Vzz_1e21_V_per_m2": 2.89, "asymmetry": 0.05, "isotope": "2H", "quadrupole_coupling_size_MHz": 0.199, "highest_NQR_line_MHz": 0.152}, "H8": {"Vzz_1e21_V_per_m2": 2.86, "asymmetry": 0.06, "isotope": "2H", "quadrupole_coupling_size_MHz": 0.197, "highest_NQR_line_MHz": 0.151}, "H9": {"Vzz_1e21_V_per_m2": 2.88, "asymmetry": 0.06, "isotope": "2H", "quadrupole_coupling_size_MHz": 0.199, "highest_NQR_line_MHz": 0.152}, "H10": {"Vzz_1e21_V_per_m2": 2.89, "asymmetry": 0.06, "isotope": "2H", "quadrupole_coupling_size_MHz": 0.2, "highest_NQR_line_MHz": 0.153}, "O1": {"Vzz_1e21_V_per_m2": -11.6, "asymmetry": 0.68, "isotope": "17O", "quadrupole_coupling_size_MHz": 7.18, "highest_NQR_line_MHz": 2.0}, "O2": {"Vzz_1e21_V_per_m2": 14.5, "asymmetry": 0.44, "isotope": "17O", "quadrupole_coupling_size_MHz": 9.0, "highest_NQR_line_MHz": 2.61}, "N": {"Vzz_1e21_V_per_m2": -8.21, "asymmetry": 0.08, "isotope": "14N", "quadrupole_coupling_size_MHz": 4.06, "highest_NQR_line_MHz": 3.12}, "Br": {"Vzz_1e21_V_per_m2": 85.6, "asymmetry": 0.08, "Vzz_axis": "towards a neighbouring C", "isotope": "79Br", "quadrupole_coupling_size_MHz": 639, "highest_NQR_line_MHz": 320}}}, "ground_state": {"method": "r²SCAN+rVV10", "program": "dft", "energy_above_hull_meV_per_atom": 282, "magnetic_order": "none"}, "notes_on_the_results": {"notes": ["Among the atoms of Br, Vzz lies along 2 different directions.", "By Löwdin's projections, Br's p orbital along the axis of Vzz holds 1.11 electrons, and the two across it 1.92 each on average. These counts move charge from anions to cations, so they compare only between sites with like neighbours, and to about 0.03 electron. In our tests such counts followed large changes of a gradient, but not always those of about 10%.", "Where the asymmetry is near 1, Vzz's sign and axis say little.", "The remaining notes are on the crystal's structure and ground state.", "Its volume ends 7% smaller than in the measured structure from which it began. The calculation leaves out thermal and zero-point expansion."]}, "run_times": {"this_property": ["r²SCAN+rVV10 single point with electric field gradients (58 atoms, 72 k-points): 28 s on 16 vCPUs (AMD EPYC).", "r²SCAN+rVV10 single point (58 atoms, 72 k-points): 51 s on 16 vCPUs (AMD EPYC).", "Together these used 21 vCPU-minutes."]}}